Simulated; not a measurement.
{"formula": "ZnSb", "space_group": "Pbca", "property": "the elastic constants, and the bulk, shear and Young's moduli", "method": {"name": "small strains, starting from the crystal as relaxed in MS2", "program": "VASP 6.6.1", "run_in": "MS2", "as_run": ["VASP strained the relaxed crystal, in MS2."], "in_general": "The cell is strained slightly along each independent direction, its atoms are relaxed, and the elastic constants are read from the stresses, in the ground state's own method and magnetic order. The moduli are Hill's means for a dense polycrystal at 0 K. They say how a perfect crystal gives at first, and nothing of when it yields or breaks. Our DFT code, VASP or ABINIT gives the forces and stresses, and our own scripts fit the constants to them. Outside our DFT code they also relax the atoms, and they correct VASP's stress for its cutoff."}, "notes": ["VASP strained the relaxed crystal, in MS2."], "structure": {"cell": {"a": 6.14, "b": 7.663, "c": 8.054}, "sites": [["Zn", "8c", 0.0407, 0.1043, 0.1267], ["Sb", "8c", 0.1434, 0.5852, 0.8894]], "relaxed_in": "MS2", "starting_structure": "a measured one from the Crystallography Open Database"}, "values": {"bulk_modulus_in_GPa": 58, "shear_modulus_in_GPa": 32, "Young's_modulus_in_GPa": 81}, "notes_on_the_results": {"notes": ["Elastic constants in GPa (atoms relaxed under strains of about 1%, x along a and y in the plane of a and b): C₁₁ = 102, C₁₂ = 34.7, C₁₃ = 35.6, C₂₂ = 110, C₂₃ = 34.6, C₃₃ = 99.2, C₄₄ = 18.9, C₅₅ = 42.2, C₆₆ = 35.4.", "A polycrystal, by Hill's mean: bulk modulus 57.8 GPa, shear modulus 31.8 GPa, Young's modulus 80.6 GPa, Poisson's ratio 0.27."]}, "run_times": {"this_calculation": ["The learned potential PET-OMat, finite-difference Hessian to precondition DFT's relaxation, 7 runs (16 atoms): 10 s each on 4 vCPUs, summing to 70 s.", "VASP, MS2 relaxation in a fixed cell for the elastic constants, 7 runs (16 atoms, 560 k-points): from 48 min (2 steps) to 3.0 h (6 steps) on 32 vCPUs, summing to 13 h.", "VASP, MS2 single point for the elastic constants (16 atoms, 560 k-points): 43 min on 16 vCPUs (AMD EPYC).", "Together these used 442 vCPU-hours."]}}